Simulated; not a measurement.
{"formula": "Cs3Pb2NpS6", "space_group": "C2/m", "property": "Mössbauer parameters", "of": {"nucleus": "237Np"}, "method": {"name": "r²SCAN+rVV10", "program": "dft", "known_error": "In our tests its isomer shifts missed 6 measured ones by 6 mm/s on average, of a range of 92."}, "notes": ["The parameters are for atoms at rest. They are calculated with harder PAW data than usual. Velocities are for the γ ray of 59.54 keV. The coupling is eQVzz, for the ground level's tabulated quadrupole moment Q of +3886 mb (Stone, IAEA, INDC(NDS)-0833, 2021).", "The isomer shift is against NpAl₂, from the density at the nucleus by a straight line that is fitted to the measured shifts of 6 sites. So few sites, of which only one is in a metal, make the known error itself unsure. The one of Np(VI) was missed by 16 mm/s when it was left out of the fit. We haven't compared this nucleus's calculated couplings with measured ones.", "Spin–orbit coupling is left out, which can move the gradients at and beside Pb and Np. In our tests it moved some heavy elements' by next to nothing, and Bi's in Bi₂Se₃ by over half.", "The gradients are those of the magnetic state, whose order, uneven filling of the orbitals or slight distortion can give a site a gradient or an asymmetry that the structure's symmetry forbids.", "The remaining notes are on the crystal's structure and ground state.", "A partly filled 5f shell has several states in r²SCAN, and a calculation can end in one that is up to 0.1 eV per atom above the lowest, with another gap and another ranking of the magnetic orders.", "The ground state's moments on neptunium are the spins alone, without the orbital moments that spin–orbit coupling brings. The real moments on neptunium, and their order, may be quite different, or they may vanish.", "r²SCAN puts the filled 5f levels of neptunium too high and the empty ones too low, so the real gap may be much wider than r²SCAN's.", "With spin–orbit coupling a gap in r²SCAN+rVV10 is usually too narrow, so it needn't be nearer the real one than the gap without.", "r²SCAN+rVV10 can choose the wrong magnetic order, or give one to a crystal that really has none."], "caution": "The crystal's structure or ground state is in some doubt; see the notes after the results.", "values": {"sites": {"Np": {"isomer_shift_mm_per_s": -19, "quadrupole_coupling_mm_per_s": null}}}, "structure": {"cell": {"a": 7.356, "b": 12.686, "c": 8.228, "beta": 107.07}, "sites": [["Cs", "2a", 0, 0, 0], ["Cs", "4g", 0, 0.3205, 0], ["Pb", "4h", 0, 0.1647, 0.5], ["Np", "2d", 0, 0.5, 0.5], ["S", "4i", 0.2661, 0, 0.6927], ["S", "8j", 0.2106, 0.3496, 0.6846]], "relaxed_in": "r²SCAN+rVV10", "starting_structure": "a calculated one from the Alexandria database"}, "ground_state": {"method": "r²SCAN+rVV10", "program": "dft", "energy_above_hull_meV_per_atom": 10, "magnetic_order": "antiferromagnetic"}, "notes_on_the_results": {"notes": ["At Np the calculation gives a quadrupole coupling eQVzz of +17.75 mm/s, from Vzz = +9.07 at 56° to its shortest bond (to S) and η = 0.31, with Vzz in 10²¹ V/m².", "No quadrupole coupling is given as a value, since the f shell may be partly filled, and this calculation can't be relied on for which of its orbitals are filled.", "No hyperfine field is given, since at Np it usually comes mostly from the 5f electrons' orbital moment, which needs spin–orbit coupling.", "The remaining notes are on the crystal's structure and ground state.", "In its magnetic order, a distortion shifts atoms by up to 0.01 Å, which is averaged out in the structure that is given."]}, "run_times": {"this_property": ["r²SCAN+rVV10 single point with electric field gradients (24 atoms, 64 k-points, spin-polarised, 800 eV cutoff): 33 min on 32 vCPUs (Intel Xeon)."]}}